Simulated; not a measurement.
{"formula": "NiSc7Br12", "space_group": "R-3", "property": "surface energy and band edges", "of": {"face": "(1 0 -1 0)", "termination": "Br, with Br at 0.96 Å, Br at 1.56 Å, Sc at 1.80 Å, Br at 2.18 Å, Sc at 2.33 Å, Br at 2.76 Å, ScBr at 3.15 Å and NiSc at 3.73 Å beneath it as cut"}, "method": {"name": "r²SCAN+rVV10 on a slab, with HSE06 for the band edges that are marked so", "program": "dft", "known_error": "Magnets with a gap are untested, and on ten faces of other crystals ionisation energies were on average 0.8 eV too low in r²SCAN and 0.4 eV off in HSE06, and up to 1.7 and 1.1 too low."}, "notes": ["The slab was started in the crystal's magnetic order, and no other was tried at the face.", "The moments are sizes, for each element's outermost atoms, however deep those lie. Each is within a sphere whose radius is about 0.4 of its atom's shortest bond, so a change in that bond at the face changes the value by that alone.", "The cut isn't flat, but goes round some atoms.", "The cut breaks 6.2 Sc–Br (2.91 Å) bonds per nm², for the two new faces together.", "The slab's atoms weren't shaken in DFT, so any distortion that orders the orbitals at the face may have been missed. In our tests with a U on six faces whose ions have a choice of orbitals, shaking lowered two surface energies, by 12 and 23%.", "The slab is bare and stoichiometric. A learned potential (PET-OMat) chose its cut and starting positions, from which r²SCAN+rVV10 relaxed it, with its middle held. A reconstruction may have been missed.", "The remaining notes are on the crystal's structure and ground state.", "Without a U, the gap in r²SCAN+rVV10 of a compound with moments on an open d shell can be several times too narrow.", "r²SCAN+rVV10 can choose the wrong magnetic order, or give one to a crystal that really has none."], "caution": "The crystal's structure or ground state is in some doubt; see the notes after the results.", "values": {"surface_energy_J_per_m2": 0.32, "ionisation_energy_eV": 3.98, "electron_affinity_eV": 3.7, "ionisation_energy_hse06_eV": 4.3, "electron_affinity_hse06_eV": 3.36, "gap_at_face_eV": 0.28, "tensile_surface_stress_averaged_over_directions_N_per_m": 0.0, "outer_atoms_move_out_from_slab_middle_A": {"Br": -0.06}, "moment_within_spheres_of_topmost_atoms_μB": {"Sc": 0.02}, "their_moment_within_spheres_in_the_crystal_μB": {"Sc": 0.02}}, "structure": {"cell": {"a": 13.79, "c": 9.422}, "sites": [["Ni", "3a", 0, 0, 0], ["Sc", "3b", 0, 0, 0.5], ["Sc", "18f", 0.0451, 0.1616, 0.8521], ["Br", "18f", 0.0213, 0.5861, 0.6607], ["Br", "18f", 0.0518, 0.1815, 0.3364]], "relaxed_in": "r²SCAN+rVV10", "starting_structure": "a calculated one from the Materials Project", "slab": {"atoms": 100, "thickness_A": 19.9, "surface_cell": {"a": 9.42, "b": 13.79, "gamma": 90.0}}}, "ground_state": {"method": "r²SCAN+rVV10", "program": "dft", "energy_above_hull_meV_per_atom": 0, "magnetic_order": "ferromagnetic", "kind_of_order_is_decided_in_this_method": false}, "notes_on_the_results": {"notes": ["The remaining notes are on the crystal's structure and ground state.", "The magnetic order is undecided, since the lowest states are too close to rank with confidence. The spins lie 8.6 Å or more apart and hardly couple, so they would be paramagnetic at all but the lowest temperatures."]}, "run_times": {"this_property": ["The learned potential PET-OMat, first guess at the structure, which DFT may not use (20 atoms): 10 s on 4 vCPUs (AMD EPYC).", "The learned potential PET-OMat, screening and relaxations of candidate slabs, 4 runs: from 56 s (at most 96 atoms, 1 face) to 5.9 min (at most 96 atoms, 13 faces) on 16 vCPUs (AMD EPYC), summing to 13 min.", "r²SCAN+rVV10 relaxation in a fixed cell, 6 runs (spin-polarised, cell with vacuum): from 65 s (40 atoms, 9 k-points, 4 steps) to 5.9 min (80 atoms, 10 k-points, 6 steps) on 16 vCPUs (AMD EPYC), summing to 16 min.", "r²SCAN+rVV10 relaxation in a fixed cell (120 atoms, 10 k-points, spin-polarised, cell with vacuum, 5 steps): 5.8 min on 32 vCPUs (AMD EPYC).", "r²SCAN+rVV10 single point, 14 runs (spin-polarised): from 14 s (20 atoms, 81 k-points) to 19 min (120 atoms, 8 k-points, cell with vacuum) on 16 vCPUs, summing to 52 min.", "r²SCAN+rVV10 single point (120 atoms, 21 k-points, spin-polarised, cell with vacuum): 32 min on 32 vCPUs (Intel Xeon).", "r²SCAN+rVV10 single point with band energies, 5 runs (spin-polarised): from 11 s (20 atoms, 3×3×3 k-mesh, bands at 1 k-point) to 12 min (120 atoms, 21 k-points, bands at 11 k-points, cell with vacuum) on 16 vCPUs (AMD EPYC), summing to 20 min.", "HSE06 single point with band energies (20 atoms, 3×3×3 k-mesh, bands at 3 k-points, spin-polarised): 96 s on 16 vCPUs (AMD EPYC).", "PBEsol+U single point (20 atoms, 2×2×2 k-mesh, spin-polarised): 23 s on 4 vCPUs (AMD EPYC).", "HSE06 single point (20 atoms, 3×3×3 k-mesh, spin-polarised): 4.5 min on 16 vCPUs (AMD EPYC).", "HSE06 single point, 3 runs (spin-polarised, cell with vacuum): from 2.7 min (40 atoms, 4 k-points) to 13 min (80 atoms, 3 k-points) on 16 vCPUs (AMD EPYC), summing to 28 min.", "Together these used 56 vCPU-hours.", "These runs were for 4 cuts of its faces together."]}}